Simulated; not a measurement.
{"formula": "NaAg3HfSe4", "space_group": "P-43m", "property": "refractive index and optical absorption", "method": {"name": "r²SCAN+rVV10 by independent particles, moved to HSE06's gap, without excitons, local fields, phonons or spin–orbit coupling", "program": "dft", "known_error": "In our tests on 54 crystals with direct gaps over 1.2 eV, it missed the refractive index measured below the gap by 3% on average, while Abbe numbers were about a quarter too high, and absorption near the edge was often only half the measured."}, "notes": ["The onsets share the error of HSE06's gap. In our tests on nine compounds of Cu with an early transition metal, HSE06 was usually too wide, by 0.3 eV on average, and in two such oxides of Ag it was within 0.25.", "The remaining notes are on the crystal's structure and ground state.", "r²SCAN+rVV10 puts Cu's and Ag's filled d levels too high, so such a compound's gap is typically 0.6 to 1.1 eV too narrow, and can close."], "caution": "Some of these results are doubtful; see the notes after them.", "values": {"refractive_index_at_long_wavelengths": 2.34, "electronic_permittivity": 5.5, "refractive_index_at_589_nm": 2.51, "abbe_number": null, "onset_of_direct_absorption_at_1_per_μm_eV": 2.65, "onset_above_band_gap_eV": 0.51, "onset_of_direct_absorption_at_10_per_μm_eV": 3.78, "direct_absorption_at_589_nm_per_μm": 0, "efficiency_of_an_ideal_solar_cell_0.5_μm_thick_by_direct_absorption_percent": 7.4}, "structure": {"cell": {"a": 6.258}, "sites": [["Na", "1a", 0, 0, 0], ["Ag", "3c", 0, 0.5, 0.5], ["Hf", "1b", 0.5, 0.5, 0.5], ["Se", "4e", 0.2659, 0.2659, 0.2659]], "relaxed_in": "r²SCAN+rVV10", "starting_structure": "a calculated one from the Open Quantum Materials Database"}, "ground_state": {"method": "r²SCAN+rVV10", "program": "dft", "energy_above_hull_meV_per_atom": 71, "magnetic_order": "none"}, "notes_on_the_results": {"notes": ["Every transition is moved up by 0.70 eV, which makes the least direct gap 2.63 eV, as in HSE06. The band gap in HSE06 is 2.14 eV, and without phonons nothing is absorbed between the two.", "The transition across r²SCAN+rVV10's least direct gap, at Γ, is allowed: its Kane energy 2|p|²/m is 4.58 eV, as a mean over polarisations. That is summed over the 3 transitions within about 0.03 eV of the lowest.", "Up to 10 eV, the mean ε₂, smoothed by 0.1 eV, has peaks of 10 at 4.5 eV and 6.1 at 8.7 eV.", "The index rises by 0.1822 from 656 to 486 nm, for an Abbe number of 8.3, which doesn't count, since the crystal absorbs at or near those wavelengths.", "Sunlight (AM1.5G) offers 11.7 mA/cm² above the band gap of 2.14 eV, of which a film 500 nm thick on a mirror, with no reflection at its front, absorbs 4.4 by direct transitions. With only the radiative loss of a perfect absorber with that gap, a film's efficiency would be 7.4%. With so indirect a gap a real film also absorbs with a phonon's help, as silicon does, and could be far more efficient."]}, "run_times": {"this_property": ["HSE06 single point with band energies (9 atoms, 54 k-points, bands at 1 k-point): 23 s on 16 vCPUs (AMD EPYC).", "r²SCAN+rVV10 single point with independent-particle optics (9 atoms, 5×5×5 k-mesh, 128 bands, k·p interpolation between the k-points): 38 s on 4 vCPUs (AMD EPYC).", "r²SCAN+rVV10 single point with independent-particle optics (9 atoms, 5×5×5 k-mesh, 1 k-point for the optics, 22 empty bands): 24 s on 4 vCPUs (AMD EPYC).", "Together these used 10 vCPU-minutes."]}}